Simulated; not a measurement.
{"formula": "RbNbB2O6", "space_group": "Pmn2_1", "property": "lattice thermal conductivity", "of": {"temperature_K": 300}, "method": {"name": "harmonic phonons by finite displacements in r²SCAN", "program": "Our DFT code for the forces and phonopy 4.13 for the interpolation, with our own scripts for the force constants and sums", "known_error": "In our tests of r²SCAN, 11 of 136 crystals with a measured structure had an imaginary mode, and in 7 crystals whose lowest mode was at 20i to 73i cm⁻¹, VASP's lay within 9 cm⁻¹ of it."}, "notes": ["Wavevectors q are in the reciprocal axes of the conventional cell.", "The remaining notes are on the crystal's structure and ground state.", "In a wide-gap oxide of Ti, V, Nb, Ta, Mo or W, the gap in r²SCAN is typically 0 to 15% below the measured edge of absorption, by our tests."], "caution": "Some of these results are doubtful; see the notes after them.", "structure": {"cell": {"a": 7.482, "b": 3.971, "c": 9.471}, "sites": [["Rb", "2a", 0, 0.0467, 0], ["Nb", "2a", 0, 0.3229, 0.3962], ["B", "4b", 0.1652, 0.5172, 0.6837], ["O", "2a", 0, 0.5483, 0.7515], ["O", "2a", 0, 0.8714, 0.3972], ["O", "4b", 0.1811, 0.3862, 0.5525], ["O", "4b", 0.1906, 0.368, 0.2555]], "relaxed_in": "r²SCAN", "starting_structure": "a calculated one from the Materials Cloud three-dimensional crystals database, as copied in the data set Massive Atomic Diversity"}, "values": {"conductivity_W_per_m_K": null}, "ground_state": {"method": "r²SCAN", "program": "our DFT code", "energy_above_hull_meV_per_atom": 0, "magnetic_order": "none"}, "notes_on_the_results": {"notes": ["No conductivity was calculated, since the Boltzmann equation needs every phonon to be real.", "There are imaginary modes at 2 of the 8 wavevectors that were calculated. The lowest calculated mode is 42i cm⁻¹ at q = (0, 1/2, 0). It has 87% of its kinetic energy on O. O moves furthest. So the crystal would distort at 0 K, unless zero-point motion prevents it. Heat can make such a structure stable, which harmonic phonons can't show."]}, "run_times": {"this_property": ["Our DFT code, r²SCAN single point, 35 runs (20 atoms, 48 k-points): 15 to 23 s each on 4 vCPUs (AMD EPYC), summing to 12 min.", "Our DFT code, r²SCAN single point, 111 runs (40 atoms, 24 k-points): 9 to 21 s each on 16 vCPUs (AMD EPYC), summing to 27 min.", "Our DFT code, r²SCAN DFPT permittivity and Born charges with their ground state (20 atoms, 36 k-points, further k-points of its own for the field's response): 21 s on 16 vCPUs (AMD EPYC).", "phonopy, phonon spectrum and thermal properties from given force constants (20 atoms): 11 s on 4 vCPUs (Intel Xeon).", "phonopy, phonon density of states from given force constants (20 atoms): 3 s on 4 vCPUs (Intel Xeon).", "Together these used 8.0 vCPU-hours."]}}